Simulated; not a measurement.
{"capacitor": "A film of wurtzite Al₀.₆₇Sc₀.₃₃N (0001), 8 cation planes thick, at the polar bulk's lattice, between Mo(110) electrodes, with 1/3 O added for each outermost cation at the top face", "model": "It's a periodic stack at 0 K, which starts as one domain with abrupt, coherent interfaces, though the search may move their outermost anions. One slab of the electrode joins the film's top to the next image's bottom, which shorts the capacitor. The cell's area is 82.9 Å², each plane has 9 of the film's cations, and the electrodes are strained onto it. The alloy is one ordered arrangement, with the same composition in every layer, and its rarer cations in zigzag chains of neighbours across the film, so its gap can differ from a random alloy's. Unless a change is named, the film starts stoichiometric, in whole bilayers. Polarisation is counted from the flat, layered form's, so it points to the metal-polar face.", "method": "Plane-wave PAW DFT in VASP 6.6.1 at 520 eV, with 3 irreducible k-points, Gaussian smearing of 0.15 eV and no spin. For each face the learned potential PET-MAD proposed structures, from a basin-hopping search of the registry and the outermost atoms' places, at one orientation of the electrode. Where it found several low ones, they were ranked by three DFT steps each, in a film of 6 cation planes whose middle was held as in the bulk. The whole stack's atoms and its third cell vector were then relaxed in r²SCAN+rVV10, with PET-MAD proposing the steps. Every other method is a single point on that structure. A barrier is the distance from the Fermi level to the film's band edge, extrapolated to its outermost cations along the straight line of the electrostatic potential at its middle's atoms, whose slope is the field. In a polar (001) fluorite that line is fitted with a tail from each face, which falls to 31% a plane, so its field is the one that the middle would have without the faces' distortions. r²SCAN+rVV10's edges are those of a crystal that repeats the film's middle, on a Γ-centred mesh and without spin–orbit coupling. Each other method's edges are those, moved by its difference from r²SCAN+rVV10 in the bulk. r²SCAN+rVV10, PBEsol, LDA and RPBE, whose gaps are too small, are each self-consistent in the whole stack, as is TASK, whose gap is wider. The values with HSE06's edges keep r²SCAN+rVV10's potential and Fermi level in the stack. The polarisation is the Berry phase of the crystal that repeats the middle, and the displacement field adds the electrons' response to the film's field, by PBEsol's optical permittivity. A layer's offset is null where it lacks a fifth or more of the bulk's anions. A contact is a pair within 1.2 times the sum of its covalent radii, and isn't a bond where anions lie between two metals.", "known_errors": "These ideal interfaces miss our marks against measured ones, which are rough, oxidised and full of defects. Our 52 barriers with HSE06's edges are a mean of 0.6 eV (28%) off, counting three that we couldn't calculate as wholly wrong, and their changes between electrodes 0.47 eV (94%), with 71% of signs right. In GaN the Fermi level always came out too near the valence band, by up to 1.2 eV. In our own tests, HSE06 in the whole stack differed from its edges alone by a mean of 0.15 eV, and by up to 0.7 (25%). An electrode twice as thick moved two stacks' barriers by up to 0.07 eV (3%), and Quantum ESPRESSO matched VASP's PBEsol barriers to a mean of 0.01 eV (under 1%). The barriers' changes on switching also miss our mark. Eight are a mean of 0.7 eV (130%) from measured ones, which is worse than guessing no change. SrRuO₃'s screening length on BaTiO₃ is 2.1 and 3.4 times two measured ones. An electrode twice as thick moved two stacks' changes by 0.05 eV (14 and 10%). The four built-in voltages that we checked against measurements were a mean of 1.3 V (about 190%) off, and two had the wrong sign. These energies have no measured values to be checked against. Faces of nearly the same energy can have very different barriers, and the search can miss a lower one. Between HfO₂, Hf₀.₅Zr₀.₅O₂ and ZrO₂ on one electrode, beyond the usual shift between those films, 30% of the barriers differed by over 0.25 eV (14% of their mean), and the worst by 2.5 eV, which can reverse the change on switching. So such a difference may come from the face that was found, and not from the film or electrode.", "numerical_checks": {"polarised_upwards": "The relaxation took 8 DFT points, and left a largest force of 0.028 eV/Å. A single point with spin ended with no moment over 0.05 µB. A finer k-mesh moves PBEsol's barriers by up to 0.008 eV (0.3% of its gap), and the voltage across the film from 0.245 to 0.238 V (by 3%).", "polarised_downwards": "The relaxation took 9 DFT points, and left a largest force of 0.019 eV/Å. A single point with spin ended with no moment over 0.05 µB. A finer k-mesh moves PBEsol's barriers by up to 0.008 eV (0.3% of its gap), and the voltage across the film from -0.010 to -0.011 V."}, "doubts": ["Some of these results are doubtful; see the notes after them."], "the_film's_bulk": {"lattice": "stress-free", "atoms_in_its_cell": 12, "that_cell's_r²SCAN+rVV10_edges_A": [5.636, 5.657, 4.96], "angles_deg": [90.0, 90.0, 119.9], "gaps_eV": {"r²SCAN+rVV10": 3.28, "PBEsol": 2.8, "LDA": 2.75, "RPBE": 2.94, "TASK": 3.93, "HSE06": 4.2}, "the_polar_phase's_r²SCAN+rVV10_polarisation_across_the_film_uC_per_cm2": 106.3, "its_PBEsol_optical_permittivity": 5.7}, "the_electrodes": {"crystal": "bcc Mo", "face": "Mo(110)", "r²SCAN+rVV10_bulk_a_b_c_A": [3.14, 3.14, 3.14], "principal_strains_to_fit_the_film_percent": [3.6, -4.3], "atomic_planes": 5, "atoms_in_its_first_plane": {"Mo": 12}}, "on_switching": {"about": "Each polarity has its own lowest interfaces, so these include any change in their bonding or registry, which a real electrode may not follow. The effective screening length is ε₀ times the barrier's change over the displacement field's, and is negative where that bonding outweighs the imperfect screening.", "the_bottom_electrode": {"electron_barrier_with_the_polarisation_pointing_away_less_towards_it_eV": {"r²SCAN+rVV10": -0.43, "PBEsol": -0.4, "LDA": -0.38, "RPBE": -0.41, "TASK": -0.47, "the_methods_agree_in_sign": "yes", "PBEsol_on_a_finer_k-mesh": -0.38}, "r²SCAN+rVV10_effective_screening_length_A": -0.018}, "the_top_electrode": {"electron_barrier_with_the_polarisation_pointing_away_less_towards_it_eV": {"r²SCAN+rVV10": 0.15, "PBEsol": 0.14, "LDA": 0.16, "RPBE": 0.14, "TASK": 0.2, "the_methods_agree_in_sign": "yes", "PBEsol_on_a_finer_k-mesh": 0.13}, "r²SCAN+rVV10_effective_screening_length_A": 0.006}, "built-in_voltage_as_the_top's_electron_barrier_less_the_bottom's_interpolated_to_no_displacement_field_V": {"r²SCAN+rVV10": 0.14, "PBEsol": 0.12, "LDA": 0.11, "RPBE": 0.13, "TASK": 0.16, "the_methods_agree_in_sign": "yes"}, "mean_of_the_two_electron_barriers_upwards_less_downwards_eV": {"r²SCAN+rVV10": -0.29, "PBEsol": -0.27, "LDA": -0.27, "RPBE": -0.28, "TASK": -0.33, "the_methods_agree_in_sign": "yes"}, "energy_polarised_upwards_less_downwards_J_per_m2": {"r²SCAN+rVV10": -0.67, "PBEsol": -0.62, "LDA": -0.61, "RPBE": -0.65, "the_methods_agree_in_sign": "yes", "PBEsol_on_a_finer_k-mesh": -0.61}, "r²SCAN+rVV10_voltage_on_the_top_electrode_that_would_make_both_equally_stable_to_first_order_V": 0.31}, "what_the_change_does": {"about": "These are against the same capacitor with no change. The changed face was searched afresh, so they include any change in its reconstruction or registry, which can outweigh a small change's own effect. The O comes from O₂ at 0 K, with no zero-point energy or correction of the molecule's binding.", "without_the_change": "It stays polar, with 103% of the bulk's polarisation across its middle.", "polarised_upwards": {"outcome": "It stays polar, with 101% of the bulk's polarisation across its middle.", "shift_of_the_top's_electron_barrier_eV": {"the_methods_agree_in_sign": "yes"}, "energy_of_the_change_eV_for_each_atom_added": {"r²SCAN+rVV10": -4.62, "PBEsol": -4.3, "LDA": -4.77, "RPBE": -3.81, "the_methods_agree_in_sign": "yes", "PBEsol_on_a_finer_k-mesh": -4.31}}, "polarised_downwards": {"outcome": "It stays polar, with 101% of the bulk's polarisation across its middle.", "shift_of_the_top's_electron_barrier_eV": {"r²SCAN+rVV10": 0.35, "PBEsol": 0.31, "LDA": 0.3, "RPBE": 0.32, "TASK": 0.41, "the_methods_agree_in_sign": "yes"}, "energy_of_the_change_eV_for_each_atom_added": {"r²SCAN+rVV10": -3.46, "PBEsol": -3.23, "LDA": -3.71, "RPBE": -2.7, "the_methods_agree_in_sign": "yes", "PBEsol_on_a_finer_k-mesh": -3.25}}}, "polarised_upwards": {"outcome": "It stays polar, with 101% of the bulk's polarisation across its middle.", "between_the_outermost_cation_planes_A": 17.44, "barriers_at_the_bottom_and_top_eV": {"HSE06's edges on r²SCAN+rVV10's line-up": {"for_electrons": [1.31, 1.59], "for_holes": [2.91, 2.63]}, "r²SCAN+rVV10": {"for_electrons": [0.98, 1.25], "for_holes": [2.33, 2.06]}, "PBEsol": {"for_electrons": [0.75, 0.99], "for_holes": [2.07, 1.83]}, "LDA": {"for_electrons": [0.71, 0.93], "for_holes": [2.06, 1.84]}, "RPBE": {"for_electrons": [0.84, 1.1], "for_holes": [2.13, 1.87]}, "TASK": {"for_electrons": [1.3, 1.6], "for_holes": [2.65, 2.35]}, "PBEsol_on_a_finer_k-mesh": {"for_electrons": [0.75, 0.99], "for_holes": [2.07, 1.83]}}, "upward_field_in_the_film_MV_per_cm": {"r²SCAN+rVV10": 1.6, "PBEsol": 1.4, "LDA": 1.3, "RPBE": 1.5, "TASK": 1.7}, "r²SCAN+rVV10_in_the_middle": {"upward_polarisation_of_its_structure_at_no_field_uC_per_cm2": 107.6, "upward_displacement_field_uC_per_cm2": 108.4, "strain_across_the_film_percent": 0.3}, "r²SCAN+rVV10_cation_planes_from_the_bottom": {"height_A": [0.0, 2.48, 4.96, 7.45, 9.94, 12.42, 14.89, 17.44], "cations'_offset_above_their_layer's_anions_A": [0.54, 0.51, 0.51, 0.52, 0.52, 0.51, 0.51, 0.34], "that_offset_in_the_bulk_A": [0.5, 0.5, 0.5, 0.5, 0.5, 0.5, 0.5, 0.5], "states_at_the_Fermi_level_per_eV_and_cation": [0.046, 0.0048, 0.00064, 8.4e-05, 7.9e-05, 0.00061, 0.0035, 0.053], "cations'_mean_Bader_charge_e": [2.18, 2.23, 2.23, 2.22, 2.22, 2.22, 2.23, 2.06]}, "r²SCAN+rVV10_interfaces": {"bottom": {"outermost_cations_to_the_electrode's_first_plane_A": 2.55, "that_plane's_buckling_A": 0.29, "outermost_non-metals'_heights_beyond_those_cations_A": {"N": [0.18, 0.21, 0.34, 0.44, 0.65, 0.67, 0.68, 0.82, 0.86]}, "contacts_from_the_film_to_the_electrode": [{"pair": "N–Mo", "per_nm2": 19.3, "shortest_and_mean_A": [2.06, 2.33]}, {"pair": "Al–Mo", "per_nm2": 13.3, "shortest_and_mean_A": [2.66, 2.92]}, {"pair": "Sc–Mo", "per_nm2": 15.7, "shortest_and_mean_A": [2.74, 3.28]}], "Bader_charge_of_the_electrode's_nearer_half_e_per_nm2": 3.32, "outermost_non-metals'_mean_Bader_charges_e": {"N": -2.01}, "search": "PET-MAD relaxed 192 structures, and DFT tried 4. In J/m² over the chosen one they had 0.00, 0.31, 0.23, 0.30 in r²SCAN+rVV10, roughly, and 0.00, 0.25, 0.29, 0.30 on PET-MAD."}, "top": {"outermost_cations_to_the_electrode's_first_plane_A": 2.88, "that_plane's_buckling_A": 0.35, "outermost_non-metals'_heights_beyond_those_cations_A": {"N": [-0.64, -0.62, -0.61, -0.61, -0.59, -0.58, -0.55, -0.55, 1.73], "O": [-0.56, 1.56, 1.58]}, "contacts_from_the_film_to_the_electrode": [{"pair": "N–Mo", "per_nm2": 4.8, "shortest_and_mean_A": [2.02, 2.26]}, {"pair": "O–Mo", "per_nm2": 7.2, "shortest_and_mean_A": [2.04, 2.13]}, {"pair": "Al–Mo", "per_nm2": 8.4, "shortest_and_mean_A": [2.84, 3.05]}, {"pair": "Sc–Mo", "per_nm2": 14.5, "shortest_and_mean_A": [2.92, 3.53]}], "this_face_has_reacted": "The electrode took 1 of the film's N in each cell, against 9 of its cations in a plane.", "Bader_charge_of_the_electrode's_nearer_half_e_per_nm2": 0.97, "outermost_non-metals'_mean_Bader_charges_e": {"N": -2.15, "O": -1.42}, "search": "PET-MAD relaxed 192 structures, and DFT tried 4. In J/m² over the chosen one they had 0.00, 0.07, 0.10, 0.15 in r²SCAN+rVV10, roughly, and 0.00, 0.15, 0.15, 0.16 on PET-MAD."}}, "r²SCAN+rVV10_structure": {"formula": "Sc24N72Al48O3Mo60", "cell_A": [[5.636, 0.0, 0.0], [-2.818, 14.715, 0.0], [1.439, -5.259, 31.736]], "only_these_atoms_are_printed": "those from 0.7 Å inside the outermost cations' planes to 3.7 Å outside", "atoms_x_y_z_A": "Mo -0.54 10.32 -2.71; Mo 4.44 0.40 -2.65; Mo 1.84 7.60 -2.64; Mo 3.87 5.18 -2.60; Mo 0.72 12.56 -2.58; Mo 0.06 2.66 -2.54; Mo 1.69 0.12 -2.52; Mo 2.70 2.79 -2.50; Mo 0.79 5.28 -2.50; Mo -1.10 7.85 -2.50; Mo -2.30 12.55 -2.45; Mo 2.29 9.91 -2.42; N -0.91 11.62 -0.86; N 4.42 1.84 -0.82; N 1.89 12.91 -0.68; N 1.55 3.00 -0.67; N 1.71 6.63 -0.65; N -1.01 7.98 -0.44; N -0.90 4.91 -0.34; N 2.13 9.81 -0.21; N -0.83 14.66 -0.18; Sc 0.02 9.75 -0.09; Sc 5.56 0.05 -0.07; Sc 2.64 4.83 -0.04; Al 0.08 13.04 0.00; Al 2.71 1.63 0.01; Al 2.83 8.07 0.03; Al 2.93 11.47 0.03; Al -0.16 3.23 0.05; Al -0.04 6.53 0.08; N 2.73 14.70 16.80; N 2.83 7.93 16.82; N 0.07 3.17 16.83; N 2.95 11.48 16.83; N 2.86 1.79 16.85; N 0.12 12.94 16.86; O 2.60 4.86 16.88; N 0.01 6.61 16.89; N -0.10 9.78 16.90; Al 4.71 1.62 17.21; Al 1.96 13.03 17.25; Al -1.00 8.17 17.36; Sc 1.92 9.74 17.47; Al -0.88 11.42 17.48; Sc -0.91 14.69 17.49; Sc 4.70 4.86 17.56; Al 1.79 6.50 17.56; Al 1.82 3.23 17.59; O 4.72 1.58 19.00; O 2.31 13.04 19.02; N -1.39 8.59 19.17; Mo 1.37 4.87 20.18; Mo 3.11 2.33 20.20; Mo 0.47 2.48 20.26; Mo -1.61 12.31 20.26; Mo 2.23 7.28 20.26; Mo -0.50 7.20 20.33; Mo 0.30 9.76 20.34; Mo 2.22 14.68 20.36; Mo 1.05 12.16 20.37; Mo 3.11 9.76 20.37; Mo 4.10 4.83 20.42; Mo -0.68 14.68 20.53"}}, "polarised_downwards": {"outcome": "It stays polar, with 101% of the bulk's polarisation across its middle.", "between_the_outermost_cation_planes_A": 17.41, "barriers_at_the_bottom_and_top_eV": {"HSE06's edges on r²SCAN+rVV10's line-up": {"for_electrons": [1.74, 1.74], "for_holes": [2.48, 2.49]}, "r²SCAN+rVV10": {"for_electrons": [1.41, 1.4], "for_holes": [1.91, 1.91]}, "PBEsol": {"for_electrons": [1.14, 1.13], "for_holes": [1.69, 1.7]}, "LDA": {"for_electrons": [1.09, 1.09], "for_holes": [1.69, 1.68]}, "RPBE": {"for_electrons": [1.25, 1.24], "for_holes": [1.72, 1.73]}, "TASK": {"for_electrons": [1.77, 1.8], "for_holes": [2.19, 2.16]}, "PBEsol_on_a_finer_k-mesh": {"for_electrons": [1.14, 1.12], "for_holes": [1.69, 1.7]}}, "upward_field_in_the_film_MV_per_cm": {"r²SCAN+rVV10": 0.0, "PBEsol": -0.1, "LDA": 0.0, "RPBE": 0.0, "TASK": 0.2}, "r²SCAN+rVV10_in_the_middle": {"upward_polarisation_of_its_structure_at_no_field_uC_per_cm2": -106.9, "upward_displacement_field_uC_per_cm2": -106.9, "strain_across_the_film_percent": 0.1}, "r²SCAN+rVV10_cation_planes_from_the_bottom": {"height_A": [0.0, 2.51, 4.99, 7.47, 9.95, 12.44, 14.93, 17.41], "cations'_offset_above_their_layer's_anions_A": [-0.53, -0.5, -0.51, -0.51, -0.51, -0.51, -0.51, -0.94], "that_offset_in_the_bulk_A": [-0.5, -0.5, -0.5, -0.5, -0.5, -0.5, -0.5, -0.5], "states_at_the_Fermi_level_per_eV_and_cation": [0.052, 0.011, 0.0014, 0.00027, 7.5e-05, 0.00029, 0.0027, 0.026], "cations'_mean_Bader_charge_e": [2.04, 2.22, 2.23, 2.23, 2.22, 2.22, 2.23, 2.22]}, "r²SCAN+rVV10_interfaces": {"bottom": {"outermost_cations_to_the_electrode's_first_plane_A": 2.59, "that_plane's_buckling_A": 0.46, "outermost_non-metals'_heights_beyond_those_cations_A": {"N": [-0.64, -0.61, -0.59, -0.57, -0.55, -0.53, -0.51, -0.48, -0.32]}, "contacts_from_the_film_to_the_electrode": [{"pair": "N–Mo", "per_nm2": 1.2, "shortest_and_mean_A": [2.63, 2.63]}, {"pair": "Al–Mo", "per_nm2": 16.9, "shortest_and_mean_A": [2.74, 2.96]}, {"pair": "Sc–Mo", "per_nm2": 18.1, "shortest_and_mean_A": [2.79, 3.5]}], "Bader_charge_of_the_electrode's_nearer_half_e_per_nm2": -3.19, "outermost_non-metals'_mean_Bader_charges_e": {"N": -2.21}, "search": "PET-MAD relaxed 192 structures, and DFT tried 4. In J/m² over the chosen one they had 0.00, 0.04, 0.25, 0.27 in r²SCAN+rVV10, roughly, and 0.00, 0.20, 0.25, 0.26 on PET-MAD."}, "top": {"outermost_cations_to_the_electrode's_first_plane_A": 2.79, "that_plane's_buckling_A": 0.73, "outermost_non-metals'_heights_beyond_those_cations_A": {"N": [0.07, 0.31, 0.53, 0.6, 0.65, 0.8, 0.9, 1.81, 2.8], "O": [-0.37, 0.4, 1.88]}, "contacts_from_the_film_to_the_electrode": [{"pair": "N–Mo", "per_nm2": 20.5, "shortest_and_mean_A": [1.96, 2.17]}, {"pair": "O–Mo", "per_nm2": 6.0, "shortest_and_mean_A": [2.1, 2.21]}, {"pair": "Al–Mo", "per_nm2": 9.6, "shortest_and_mean_A": [2.65, 3.02]}, {"pair": "Sc–Mo", "per_nm2": 14.5, "shortest_and_mean_A": [2.98, 3.39]}], "this_face_has_reacted": "The electrode took 2 of the film's N in each cell, against 9 of its cations in a plane.", "Bader_charge_of_the_electrode's_nearer_half_e_per_nm2": 6.22, "outermost_non-metals'_mean_Bader_charges_e": {"N": -1.85, "O": -1.46}, "search": "PET-MAD relaxed 192 structures, and DFT tried 4. In J/m² over the chosen one they had 0.00, 0.03, 0.11, 0.27 in r²SCAN+rVV10, roughly, and 0.00, 0.08, 0.11, 0.19 on PET-MAD."}}, "r²SCAN+rVV10_structure": {"formula": "Sc24N72Al48O3Mo60", "cell_A": [[5.636, 0.0, 0.0], [-2.818, 14.715, 0.0], [-3.229, 0.273, 31.691]], "only_these_atoms_are_printed": "those from 0.7 Å inside the outermost cations' planes to 3.7 Å outside", "atoms_x_y_z_A": "Mo -1.63 9.82 -2.77; Mo 3.14 0.01 -2.71; Mo -0.65 4.86 -2.65; Mo 4.11 2.40 -2.65; Mo 1.29 2.46 -2.63; Mo 0.23 7.29 -2.60; Mo 3.04 7.45 -2.58; Mo -0.61 12.27 -2.58; Mo 2.20 12.17 -2.56; Mo 2.26 4.87 -2.55; Mo 1.13 9.79 -2.47; Mo 0.32 0.02 -2.31; Al -1.84 13.02 -0.07; Al 3.87 6.49 -0.05; Al 1.02 11.44 -0.02; Al 0.98 1.68 -0.02; Al 1.08 8.12 -0.01; Al 3.78 3.26 0.01; Sc -1.80 9.82 0.02; Sc 0.89 14.71 0.05; Sc 0.93 4.84 0.10; N -2.62 14.70 0.32; N 0.30 9.77 0.48; N 3.01 4.90 0.51; N 2.87 8.00 0.53; N -0.06 12.87 0.55; N 0.01 6.66 0.57; N 2.79 11.59 0.59; N 2.76 1.79 0.61; N -0.08 3.09 0.64; O 0.67 14.70 17.04; Al 0.00 13.02 17.22; Al 2.72 1.61 17.22; Al 2.93 11.49 17.37; Al 0.22 6.52 17.42; Al 3.02 8.12 17.45; N 1.09 4.88 17.48; Al 0.08 3.20 17.48; Sc 3.08 4.83 17.49; Sc 2.82 14.65 17.52; Sc 0.24 9.82 17.55; N -1.87 9.83 17.72; O 3.83 2.87 17.82; N 1.15 11.72 17.94; N -1.68 12.91 18.01; N 1.06 1.70 18.06; N 1.26 7.91 18.21; N 4.12 6.68 18.31; N 1.48 14.51 19.22; O -0.19 3.84 19.30; Mo 1.31 12.67 19.89; Mo -1.82 9.66 19.93; Mo -0.01 7.63 20.00; Mo 2.63 7.51 20.00; Mo -1.23 12.58 20.13; Mo 1.46 4.96 20.17; N 2.63 11.21 20.21; Mo 1.05 2.42 20.22; Mo 4.32 5.39 20.23; Mo 3.81 2.85 20.28; Mo 0.83 10.03 20.46; Mo 2.77 0.29 20.47; Mo 0.01 0.21 20.62"}}, "notes_on_the_results": {"doubts": ["With the film polarised upwards, the top face reacted in the search and isn't abrupt, as the electrode took 1 of the film's N in each cell, against 9 of its cations in a plane.", "With the film polarised downwards, the top face reacted in the search and isn't abrupt, as the electrode took 2 of the film's N in each cell, against 9 of its cations in a plane."]}, "run_times": ["r²SCAN+rVV10 relaxation of the film's bulk crystal in VASP (12 atoms): 1,844 s on 32 vCPUs (AMD EPYC).", "r²SCAN+rVV10, PBEsol, LDA, RPBE, TASK band edges of the film's bulk crystal in VASP (12 atoms): 82 s on 32 vCPUs (Intel Xeon).", "HSE06 band edges of the film's bulk crystal in VASP (12 atoms): 927 s on 32 vCPUs (AMD EPYC).", "r²SCAN+rVV10 Berry phases and PBEsol optical permittivity of the film's bulk crystal in VASP (12 atoms): 672 s on 32 vCPUs (AMD EPYC).", "r²SCAN+rVV10 relaxation of an electrode's bulk crystal in VASP (2 atoms): 164 s on 16 vCPUs (AMD EPYC).", "r²SCAN+rVV10 relaxation and single points of a molecule in VASP (2 atoms): 313 s on 16 vCPUs (AMD EPYC).", "search for an interface's structure with the learned potential PET-MAD, 4 runs (132 to 135 atoms): 606 to 834 s each on 32 vCPUs (AMD EPYC, Intel Xeon).", "first relaxation of a capacitor with the learned potential PET-MAD, 18 runs (168 to 207 atoms): 15 to 46 s each on 8 vCPUs (AMD EPYC).", "r²SCAN+rVV10 relaxation of a capacitor in VASP, with steps from PET-MAD, 20 runs (168 to 207 atoms): 2,273 to 14,606 s each on 32 vCPUs (AMD EPYC, Intel Xeon).", "r²SCAN+rVV10 single point of a capacitor in VASP, with Bader charges by critic2, 3 runs (204 to 207 atoms): 1,691 to 2,049 s each on 32 vCPUs (AMD EPYC, Intel Xeon).", "PBEsol, LDA, RPBE single points of a capacitor in VASP, 3 runs (204 to 207 atoms): 2,003 to 2,763 s each on 32 vCPUs (AMD EPYC, Intel Xeon).", "PBEsol single point of a capacitor in VASP, 3 runs (204 to 207 atoms): 1,101 to 3,260 s each on 32 vCPUs (AMD EPYC, Intel Xeon).", "r²SCAN+rVV10 single point of a capacitor with spin in VASP, 3 runs (204 to 207 atoms): 2,960 to 7,015 s each on 32 vCPUs (Intel Xeon).", "TASK single point of a capacitor in VASP, 3 runs (204 to 207 atoms): 1,843 to 3,376 s each on 32 vCPUs (AMD EPYC, Intel Xeon).", "r²SCAN+rVV10 band edges and Berry phase of a crystal that repeats the film's middle in VASP, 3 runs (12 atoms): 88 to 183 s each on 32 vCPUs (AMD EPYC, Intel Xeon)."]}